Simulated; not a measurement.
{"step": "SiH2Cl2* → SiHCl2* + H*", "covered_by": "Si*, 12 in the cell, or 8.9 a nm²", "face": "Mo₃Si(110)", "about": "Part of a network of reactions for the thermal atomic layer deposition of Mo3Si on itself. The slab was cut from the crystal at rev-vdW-DF2's lattice (a = 4.891 Å), and is 6.7 Å thick, with its lowest 44% of atoms held and Si outermost. In rev-vdW-DF2 it had the lowest surface energy of 15 endings of 5 low-index faces that aren't polar, each in its smallest cell, at chemical potentials midway between those of the film's equilibria with its two neighbouring solids. In rev-vdW-DF2's tests of this slab with Cl, CO and an adatom, a finer k-mesh than the energies' moved an energy of adsorption by up to 0.008 eV (0.5%), a wider cell (where the site was the same) by 0.005 eV (0.3%), and more held layers by 0.05 eV (3.1%), where the percentages are of those energies' mean size.", "method": "Plane-wave PAW DFT in our DFT code. rev-vdW-DF2 made the structures and vibrations, from starts that learned potentials proposed, and r²SCAN+rVV10, optB88-vdW and RPBE are single points on those structures. optB88-vdW is close kin to rev-vdW-DF2, so their agreement shows little. RPBE has no dispersion, so it binds large fragments too weakly, to the slab and to each other. A star marks what is adsorbed. Energies are electronic, with no zero-point energy unless they say so. PET-MAD ran with D3 dispersion. The slab is Mo48Si24, with its lowest 32 atoms held, in a cell of 1.35 nm² by 27.5 Å, with a dipole correction. Its k-mesh is 2×2 shifted for structures and 3×3 shifted for energies, which are extrapolated from a Gaussian smearing of 0.2 eV. Each energy had a search for lower electronic states. rev-vdW-DF2's also tested for a magnet, and the other methods have spin only where it found one. In a bond or a structure the slab's atoms are marked (s) and the layer's (l), and z is from the slab's highest atom under the layer alone. Atoms count as bonded within 1.22 times the sum of their covalent radii plus 0.1 Å, and hollows of different stacking aren't told apart. Wavenumbers are with the slab held still, so by the reduced mass the stretch of a bond to one of its atoms is too low, by up to about half where that atom is much the lighter. The layer is held still too, so the stretch of a heavy atom's bond to one of its light atoms can be several times too low. The layer serves as the surface. Its atoms stay near their places in the lowest arrangement found in which all touch the slab, and none of the slab's moves by over about 1.8 Å. Each energy is taken against that layer alone. Whatever the equation names is added to the whole layer. Whether such a layer would form, or last at a process's temperature, isn't tested here. Each reactant and product is at its lowest found, in a cell of its own with the whole layer. But SiH2Cl2* was sought by landing the free molecule, so a lower form may lie behind a barrier. A path may pass through such a form, and the values still count from the given one.", "the_layer_alone_in_rev-vdW-DF2": {"copies_by_their_bonds": {"Si to 3 Mo and 2 Si": 6, "Si to 2 Mo and 2 Si": 4, "Si to 3 Mo and 1 Si": 2}, "contacts_of_bonding_length_between_copies": {"Si–Si": 9}}, "search": "The learned potential PET-MAD began 18 scans and 40 guesses with the bonds half made, and refined the lowest. DFT tried 3 of its lowest paths, and a lower one may exist. Moves between sites are taken to be faster than the step.", "known_errors": ["Against 15 barriers of small molecules on Ru, Rh, Ir and NiAl, derived from measurements (three are those of functionals that match molecular beams, one of them RPBE), the mean absolute error was 0.41 eV (46% of the mean size) in rev-vdW-DF2, 0.50 (55%) in r²SCAN+rVV10, 0.35 (39%) in optB88-vdW and 0.16 (18%) in RPBE. On average rev-vdW-DF2 put the 7 from the gas 0.56 eV (77%) too low, the 5 splittings on the surface 0.29 eV (31%) too low and the 3 recombinations 0.28 eV (22%) too high. In rev-vdW-DF2, 29 differences between them of over 0.2 eV (0.87 on average) were 58% off, and 86% had the right sign. So rev-vdW-DF2 missed our pass mark (0.2 eV and 25%, with differences under 50% off and 85% right in sign). RPBE met it. Trends between faces are barely tested. No measured case had a halogen, a precursor or a large ligand, or was on Mo or a silicide.", "That check is of clean faces. Among spectators only two values were checked, water's binding among O on Ru and CO's barrier to burning among O on Rh (with 0.44 of a layer, against the measured 0.5), and the mean absolute error was 0.18 eV (20% of the mean size) in rev-vdW-DF2, 0.33 (37%) in r²SCAN+rVV10, 0.18 (21%) in optB88-vdW and 0.27 (30%) in RPBE. These are too few for a pass.", "A lower arrangement may exist. A fragment that is no step's reactant has seldom had such a start.", "Of 161 random states and tops on covered faces, a search twice as long from another seed found one lower by over 0.1 eV for 29 (18%), by 1.12 eV at most, and only a higher one for 25. It found one for 1 of the 2 that had none.", "In 14 random cases with no spin in the narrower cells, VASP's r²SCAN+rVV10 gave the saddles' heights over their two ends within 0.008 eV of this program's on average (1.0% of their mean size), and 0.04 eV at worst."], "outcome": "The top is a saddle that was converged on DFT's forces, with a negative curvature along its mode. DFT relaxations from its two sides gave the structures before and after it. Those could stop at 0.05 eV/Å, so either may be a shelf and no true minimum.", "top_above_the_reactants_eV": {"covered": {"rev-vdW-DF2": 0.28, "r²SCAN+rVV10": 0.3, "optB88-vdW": 0.38, "RPBE": 0.61, "range": "0.33 eV, 84% of their mean size (0.10 eV without RPBE)"}, "clean": {"rev-vdW-DF2": 0.15, "r²SCAN+rVV10": 0.19, "optB88-vdW": 0.15, "RPBE": 0.14}}, "top_above_the_free_molecule_eV": {"covered": {"rev-vdW-DF2": -0.16, "r²SCAN+rVV10": -0.14, "optB88-vdW": -0.17, "RPBE": 0.83, "range": "1.00 eV, 308% of their mean size (0.03 eV without RPBE)", "signs": "differ, but only by RPBE's"}, "clean": {"rev-vdW-DF2": -1.41, "r²SCAN+rVV10": -1.48, "optB88-vdW": -1.29, "RPBE": -0.62}}, "top_above_the_products_eV": {"covered": {"rev-vdW-DF2": 1.12, "r²SCAN+rVV10": 1.42, "optB88-vdW": 1.16, "RPBE": 1.49, "range": "0.37 eV, 29% of their mean size (0.30 eV without RPBE)"}, "clean": {"rev-vdW-DF2": -0.06, "r²SCAN+rVV10": -0.09, "optB88-vdW": -0.07, "RPBE": -0.09}}, "reaction_energy_eV": {"covered": {"rev-vdW-DF2": -0.84, "r²SCAN+rVV10": -1.12, "optB88-vdW": -0.78, "RPBE": -0.88, "range": "0.34 eV, 38% of their mean size (0.34 eV without RPBE)", "signs": "agree"}, "clean": {"rev-vdW-DF2": 0.22, "r²SCAN+rVV10": 0.29, "optB88-vdW": 0.22, "RPBE": 0.24}}, "rise_of_the_top_from_the_clean_face_eV": {"rev-vdW-DF2": 1.25, "r²SCAN+rVV10": 1.34, "optB88-vdW": 1.12, "RPBE": 1.45, "range": "0.33 eV, 26% of their mean size (0.22 eV without RPBE)", "signs": "agree"}, "rates": {"about": "By transition-state theory, at kT/h over the highest in free energy of the top and the two sides, with no tunnelling, diffusion or count of equivalent paths. Where two fragments meet, a constant is per site, and is to be multiplied by both coverages. The adsorbate's atoms vibrate harmonically on a rigid slab, with imaginary modes and those under 50 cm⁻¹ raised to that, which understates the entropy of what is loosely bound. They leave out the layer's own vibrations and the entropy of its arrangements.", "°C": [200, 300, 400], "forward": {"rev-vdW-DF2_zero_point_change_to_the_top_eV": -0.02, "rev-vdW-DF2_prefactor_over_the_top_at_300_°C_per_s": "2.2e+11", "log10_rate_constant_per_s": {"rev-vdW-DF2": [8.6, 9.1, 9.4], "r²SCAN+rVV10": [8.4, 8.9, 9.3], "optB88-vdW": [7.6, 8.2, 8.7], "RPBE": [5.1, 6.2, 7.0], "range": [3.5, 2.9, 2.4], "range_without_RPBE": [1.0, 0.9, 0.7]}}, "backward": {"rev-vdW-DF2_zero_point_change_to_the_top_eV": 0.0, "rev-vdW-DF2_prefactor_over_the_top_at_300_°C_per_s": "2.2e+12", "log10_rate_constant_per_s": {"rev-vdW-DF2": [0.4, 2.5, 3.9], "r²SCAN+rVV10": [-2.7, -0.1, 1.8], "optB88-vdW": [0.0, 2.2, 3.7], "RPBE": [-3.5, -0.7, 1.2], "range": [3.9, 3.2, 2.7], "range_without_RPBE": [3.1, 2.6, 2.1]}}, "from_the_gas": {"about": "Of an ideal gas that is trapped at every collision, and then either leaves or takes this step, on 15 sites a nm².", "collisions_per_site_and_s_at_10_Pa": [8000.0, 7300.0, 6700.0], "log10_chance_per_collision": {"rev-vdW-DF2": [-2.8, -2.9, -3.0], "r²SCAN+rVV10": [-3.0, -3.1, -3.2], "optB88-vdW": [-2.7, -2.9, -3.0], "RPBE": [-13.3, -11.6, -10.4], "range": [10.6, 8.7, 7.4], "range_without_RPBE": [0.3, 0.2, 0.2]}}}, "in_rev-vdW-DF2": {"apart": {"SiH2Cl2*": "no bond to the slab", "SiHCl2*": "Si to 1 Si", "H*": "H to 1 Si"}, "along_the_path": {"before": {"eV_against_the_top_on_the_structures_mesh": -0.24, "parting_Si2–H3_Å": 1.48, "bonded": "no bond to the slab"}, "top": {"eV_against_the_top_on_the_structures_mesh": 0.0, "parting_Si2–H3_Å": 1.59, "bonded": "Si to 1 Mo; H to 1 Mo"}, "after": {"eV_against_the_top_on_the_structures_mesh": -0.22, "parting_Si2–H3_Å": 2.22, "bonded": "Si to 1 Mo; H to 1 Mo and 1 Si"}}, "at_the_top": {"bonds_to_the_slab_Å": {"Si2–Mo(s)": [3.08], "H3–Mo(s)": [1.88]}, "own_bonds_Å": {"Cl1–Si2": 2.07, "Si2–H3": 1.59, "Si2–H4": 1.48, "Si2–Cl5": 2.06}, "bader_charge_e": -0.11, "bader_charges_e": {"Cl1": -0.73, "Si2": 2.61, "H3": -0.62, "H4": -0.63, "Cl5": -0.74}, "work_function_eV": {"the_layer_alone": 4.97, "with_it": 4.99}, "wavenumbers_cm-1": "46i 24 42 61 115 173 207 456 509 560 675 725 1057 1657 2203", "structure_Å": "Cl1 0.00 0.00 3.77; Si2 -1.05 -1.26 2.51; H3 -1.61 -0.25 1.42; H4 -0.28 -2.50 2.36; Cl5 -2.82 -1.71 3.47; Mo(s) -1.21 -0.32 -0.41"}}, "notes": ["SiH2Cl2* is bound differently on the clean face (Si to 2 Mo and 2 Si; H to 1 Mo (×2)), so the two faces' values are of unlike states.", "SiH2Cl2* is taken as it lands from the gas, with no full bond from its Si to the slab. A form with one may be much lower, and may be the one in which it lands on another face.", "The two faces' tops are bound in unlike ways, so their difference includes a change of path.", "Where a top lies below the reactants or the products, the barrier is only the rise to the higher of those.", "In RPBE the reactant lies above the free molecule at this structure, so barriers and rates from that state mean little there."], "doubts": ["Some of these results are doubtful; see the notes after them."], "notes_on_the_results": {"doubts": ["In rev-vdW-DF2 2 of 3 starts of SiH2Cl2* on the clean face didn't stay as they were. The lowest of those became SiHCl2* + H*, 0.31 eV above the given state, which may be short-lived."]}, "run_times": ["a search for a fragment's layers with the learned potential PET-MAD (104 atoms): 2,033 s on 16 vCPUs (AMD EPYC).", "anneals by molecular dynamics, and relaxations with a learned potential, and not DFT (84 atoms): 94 s on one shared H100.", "relaxations with a learned potential, and not DFT (84 atoms): 1 s on one shared H100.", "rev-vdW-DF2 relaxation of a slab in our DFT code, 5 runs (84 atoms): 54 to 201 s each on 16 vCPUs (AMD EPYC, Intel Xeon).", "rev-vdW-DF2 single point on a slab in our DFT code, with a search for lower electronic states, 4 runs (84 to 89 atoms): 39 to 533 s each on 16 vCPUs (AMD EPYC, Intel Xeon).", "a search for a fragment's poses with the learned potential PET-MAD (89 atoms): 448 s on 16 vCPUs (Intel Xeon).", "a search for a step's saddles with the learned potential PET-MAD (89 atoms): 2,583 s on 16 vCPUs (Intel Xeon).", "rev-vdW-DF2 search for a saddle and its ends in our DFT code, with the learned potential PET-MAD choosing the steps (89 atoms): 1,096 s on 16 vCPUs (AMD EPYC).", "r²SCAN+rVV10 single point on a slab in our DFT code, with a search for lower electronic states, 2 runs (84 to 89 atoms): 182 to 598 s each on 16 vCPUs (AMD EPYC, Intel Xeon).", "optB88-vdW single point on a slab in our DFT code, with a search for lower electronic states, 2 runs (84 to 89 atoms): 51 to 122 s each on 16 vCPUs (AMD EPYC, Intel Xeon).", "RPBE single point on a slab in our DFT code, with a search for lower electronic states, 2 runs (84 to 89 atoms): 39 to 43 s each on 16 vCPUs (AMD EPYC).", "rev-vdW-DF2 force constants of an adsorbate by finite differences in our DFT code (89 atoms): 468 s on 16 vCPUs (AMD EPYC)."]}